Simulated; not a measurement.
{"formula": "AgNO3", "space_group": "R3c", "property": "infrared spectrum", "method": {"name": "r²SCAN, from the harmonic vibrations at Γ and the Born charges", "program": "dft", "known_error": "In our tests of r²SCAN on 200 measured infrared and Raman lines of 41 crystals, half of the frequencies were within 1.6% and nine in ten within 7%, soft ones worst, but no intensity was compared with a measurement."}, "notes": ["By symmetry, the optical modes are 4A1 + 9E, seen in both Raman and infrared spectra; and 5A2, seen in neither.", "Only a few kinds of bond are examined in naming a mode's motion, so it may also stretch others.", "The lines are at their harmonic, transverse frequencies. Stability away from Γ wasn't calculated. Intensities are areas, averaged over directions and for a mole of the formula as it's written. A relative one has the largest as 100, and is null where symmetry forbids the line. Brackets give the direction of the field that is absorbed. Only the main shares of the kinetic energy are given.", "The remaining notes are on the crystal's structure and ground state.", "r²SCAN puts Cu's and Ag's filled d levels too high, so such a compound's gap is typically 0.8 to 1.5 eV too narrow, and can close."], "structure": {"cell": {"a": 5.155, "c": 16.388}, "sites": [["Ag", "6a", 0, 0, 0], ["N", "6a", 0, 0, 0.2246], ["O", "18b", 0.1263, 0.3981, 0.3907]], "relaxed_in": "r²SCAN", "starting_structure": "a calculated one from the Materials Project"}, "values": {"infrared_active_lines": 13, "strongest_line_cm-1": 1316, "its_intensity_km_per_mol": 2399, "total_intensity_km_per_mol": 2786, "highest_polar_longitudinal_frequency_cm-1": 1420, "lines": [{"frequency_cm-1": 59, "symmetry": "E (⊥ c)", "relative_intensity": 0, "raman_active": true, "kinetic_energy": "Ag 64%, O 29%"}, {"frequency_cm-1": 60, "symmetry": "A1 (∥ c)", "relative_intensity": 0, "raman_active": true, "kinetic_energy": "O 59%, Ag 30%"}, {"frequency_cm-1": 74, "symmetry": "A2", "relative_intensity": null, "raman_active": false, "kinetic_energy": "Ag 94%"}, {"frequency_cm-1": 95, "symmetry": "E (⊥ c)", "relative_intensity": 1, "raman_active": true, "kinetic_energy": "O 70%, Ag 22%"}, {"frequency_cm-1": 126, "symmetry": "E (⊥ c)", "relative_intensity": 1, "raman_active": true, "kinetic_energy": "O 53%, Ag 35%", "motion": "shifts NO₃ groups"}, {"frequency_cm-1": 157, "symmetry": "A2", "relative_intensity": null, "raman_active": false, "kinetic_energy": "O 81%", "motion": "shifts NO₃ groups"}, {"frequency_cm-1": 175, "symmetry": "E (⊥ c)", "relative_intensity": 1, "raman_active": true, "kinetic_energy": "O 88%", "motion": "turns NO₃ groups"}, {"frequency_cm-1": 191, "symmetry": "E (⊥ c)", "relative_intensity": 0, "raman_active": true, "kinetic_energy": "O 89%", "motion": "turns NO₃ groups"}, {"frequency_cm-1": 198, "symmetry": "A1 (∥ c)", "relative_intensity": 0, "raman_active": true, "kinetic_energy": "O 90%", "motion": "turns NO₃ groups"}, {"frequency_cm-1": 223, "symmetry": "A2", "relative_intensity": null, "raman_active": false, "kinetic_energy": "O 90%", "motion": "turns NO₃ groups"}, {"frequency_cm-1": 718, "symmetry": "E (⊥ c)", "relative_intensity": 0, "raman_active": true, "kinetic_energy": "O 94%", "motion": "bends NO₃ groups"}, {"frequency_cm-1": 722, "symmetry": "E (⊥ c)", "relative_intensity": 0, "raman_active": true, "kinetic_energy": "O 94%", "motion": "bends NO₃ groups"}, {"frequency_cm-1": 785, "symmetry": "A1 (∥ c)", "relative_intensity": 0, "raman_active": true, "kinetic_energy": "N 77%, O 23%", "motion": "bends NO₃ groups"}, {"frequency_cm-1": 787, "symmetry": "A2", "relative_intensity": null, "raman_active": false, "kinetic_energy": "N 76%, O 24%", "motion": "bends NO₃ groups"}, {"frequency_cm-1": 1053, "symmetry": "A2", "relative_intensity": null, "raman_active": false, "kinetic_energy": "O 100%", "motion": "stretches N–O symmetrically"}, {"frequency_cm-1": 1055, "symmetry": "A1 (∥ c)", "relative_intensity": 0, "raman_active": true, "kinetic_energy": "O 100%", "motion": "stretches N–O symmetrically"}, {"frequency_cm-1": 1316, "symmetry": "E (⊥ c)", "relative_intensity": 100, "raman_active": true, "kinetic_energy": "N 72%, O 28%", "motion": "stretches N–O antisymmetrically"}, {"frequency_cm-1": 1342, "symmetry": "E (⊥ c)", "relative_intensity": 9, "raman_active": true, "kinetic_energy": "N 73%, O 27%", "motion": "stretches N–O antisymmetrically"}]}, "ground_state": {"method": "r²SCAN", "program": "dft", "energy_above_hull_meV_per_atom": 0, "magnetic_order": "none"}, "notes_on_the_results": {"notes": ["The Born charges, as means over directions and each element's atoms, are 1.32 for Ag, 2.20 for N and −1.18 for O. A line's dipole needn't follow from the mean Born charges, since their principal values run from −0.07 to 3.34 for N and from −2.37 to −0.34 for O."]}, "run_times": {"this_property": ["r²SCAN DFPT Γ-point phonons, permittivity and Born charges with their ground state (10 atoms, 128 k-points, further k-points of its own for the field's response): 27 s on 4 vCPUs (AMD EPYC 9R45)."]}}